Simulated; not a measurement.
{"formula": "AsCl11", "space_group": "P-1", "property": "spin–orbit splittings at the band edges", "method": {"name": "r²SCAN with spin–orbit coupling", "program": "dft", "known_error": "In our tests on 11 semiconductors with no atom heavier than tellurium, r²SCAN's split-off energies were typically 5% under the measured ones (in Carrier and Wei, arXiv:cond-mat/0403409), while its gaps are usually too narrow, and its spin splittings have had only one test against measurement (Sakano et al., arXiv:1205.3005)."}, "notes": ["The bands, and so the gap, were made self-consistent with spin–orbit coupling, with no atom moved.", "The crystal has an inversion, which with time reversal keeps every level twofold, so no band's spins are split.", "Coordinates of k are in the reciprocal axes of the conventional cell.", "The remaining notes are on the crystal's structure and ground state.", "DFT overbinds the Cl₃⁻ ion. In our test of the free ion, Cl⁻ and Cl₂ bind by 1.07 eV in CCSD(T), but by 1.50 in r²SCAN and 1.29 in HSE06. So a crystal that holds it can seem more stable than it is, by about that difference for each ion. In our tests on three salts of Br₃⁻ and I₃⁻, which are measured from the solid halogens, r²SCAN and HSE06 differed by under 0.1 eV, against 0.6 to 0.7 for those of F₃⁻.", "The gap of a halide in r²SCAN+rVV10 is typically 25 to 35% too narrow, by our tests."], "caution": "The crystal's structure or ground state is in some doubt; see the notes after the results.", "structure": {"cell": {"a": 6.567, "b": 7.347, "c": 6.837, "alpha": 88.83, "beta": 69.03, "gamma": 87.51}, "sites": [["As", "1a", 0, 0, 0], ["Cl", "1g", 0, 0.5, 0.5], ["Cl", "2i", 0.1072, 0.7065, 0.9563], ["Cl", "2i", 0.2117, 0.0375, 0.1885], ["Cl", "2i", 0.2847, 0.0665, 0.6892], ["Cl", "2i", 0.3419, 0.4271, 0.2683], ["Cl", "2i", 0.4815, 0.3406, 0.7189]], "relaxed_in": "r²SCAN+rVV10", "starting_structure": "a calculated one from the Open Quantum Materials Database"}, "values": {"r²SCAN_gap_without_the_coupling_eV": 1.51, "r²SCAN_gap_with_the_coupling_eV": 1.51, "valence_top_at": "near k = (0.42, −0.44, 0.1)", "conduction_bottom_at": "near k = (0.17, 0.1, 0.06)", "valence_spin_splitting_meV": 0, "valence_spin_splitting_coefficient_α_eV_Å": 0, "conduction_spin_splitting_meV": 0, "conduction_spin_splitting_coefficient_α_eV_Å": 0}, "ground_state": {"method": "r²SCAN+rVV10", "program": "dft", "energy_above_hull_meV_per_atom": 71, "magnetic_order": "none"}, "notes_on_the_results": {"notes": ["Without the coupling, neither edge is a threefold level that lies clear of the other bands, so no split-off energy is given.", "The remaining notes are on the crystal's structure and ground state.", "The crystal's relaxation moved far from the starting structure."]}, "run_times": {"this_property": ["r²SCAN single point (12 atoms, 36 k-points): 10 s on 4 vCPUs (Intel Xeon).", "r²SCAN single point (12 atoms, 144 k-points): 10 s on 16 vCPUs (Intel Xeon).", "r²SCAN single point with band energies, 2 runs (12 atoms, 36 k-points): 4 s (bands at 67 k-points) and 5 s (bands at 141 k-points) on 16 vCPUs (AMD EPYC).", "r²SCAN+SOC single point with band energies (12 atoms, 36 k-points, with a search for the band edges over many further k-points): 5 s on 16 vCPUs (AMD EPYC).", "Together these used 7.1 vCPU-minutes."]}}